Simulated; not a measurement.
{"formula": "Mg4Au5In", "space_group": "P4/mmm", "property": "Mössbauer parameters", "of": {"nucleus": "197Au"}, "method": {"name": "r²SCAN", "program": "dft", "known_error": "Those of linear gold(I) were 11 to 38% too small, and those of square-planar gold(III) up to 1.9 mm/s off, most of all where the measured one is near zero."}, "notes": ["Spin–orbit coupling is left out, which can move the gradients at and beside Au and In. In our tests it moved some heavy elements' by next to nothing, and Bi's in Bi₂Se₃ by over half.", "The line was fitted to shifts from −1.47 to +2.45 mm/s, so one outside that range may be further off."], "caution": "Some of these results are doubtful; see the notes after them.", "values": {"sites": {"Au1": {"isomer_shift_mm_per_s": null, "quadrupole_splitting_mm_per_s": -0.13, "Vzz_1e21_V_per_m2": -1.24, "asymmetry": 0, "Vzz_axis": "along c"}, "Au2": {"isomer_shift_mm_per_s": null, "quadrupole_splitting_mm_per_s": -0.29, "Vzz_1e21_V_per_m2": -2.73, "asymmetry": 0, "Vzz_axis": "along c (towards a neighbouring Au)"}, "Au3": {"isomer_shift_mm_per_s": null, "quadrupole_splitting_mm_per_s": -0.35, "Vzz_1e21_V_per_m2": -3.31, "asymmetry": 0, "Vzz_axis": "along c"}}}, "structure": {"cell": {"a": 3.307, "c": 16.486}, "sites": [["Mg", "2g", 0, 0, 0.0979], ["Mg", "2g", 0, 0, 0.2927], ["Au", "1c", 0.5, 0.5, 0], ["Au", "2h", 0.5, 0.5, 0.1957], ["Au", "2h", 0.5, 0.5, 0.3861], ["In", "1b", 0, 0, 0.5]], "relaxed_in": "r²SCAN", "starting_structure": "a calculated one from the Alexandria database"}, "ground_state": {"method": "r²SCAN", "program": "dft", "energy_above_hull_meV_per_atom": 23, "magnetic_order": "none"}, "notes_on_the_results": {"notes": ["The parameters are for atoms at rest. Velocities are for the γ ray of 77.3 keV. The splitting has the sign of eQVzz, for the ground level's tabulated quadrupole moment Q of +547 mb (Stone, IAEA, INDC(NDS)-0833, 2021). A site's number counts its element's sites in the structure's order.", "At Au1 the isomer shift comes out as +4.21 mm/s.", "At Au1, a coarser mesh of k-points changes the quadrupole splitting by 0.03 mm/s.", "At Au2 the isomer shift comes out as +4.19 mm/s.", "At Au2, a coarser mesh of k-points changes the quadrupole splitting by 0.03 mm/s.", "At Au3 the isomer shift comes out as +3.94 mm/s.", "At Au3, a coarser mesh of k-points changes the quadrupole splitting by 0.02 mm/s.", "By Löwdin's projections in the DFT code, Au1's d orbitals hold 9.83 electrons, and dxy + dx²−y² − (dxz + dyz)/2 − dz² is 0.00, with z along the axis of Vzz; Au2's d orbitals hold 9.83 electrons, and dxy + dx²−y² − (dxz + dyz)/2 − dz² is 0.00, with z along the axis of Vzz; Au3's d orbitals hold 9.77 electrons, and dxy + dx²−y² − (dxz + dyz)/2 − dz² is 0.00, with z along the axis of Vzz. These counts move charge from anions to cations, so they compare only between sites with like neighbours, and to about 0.03 electron. A positive imbalance makes Vzz more positive, but uneven p orbitals, which aren't counted, often outweigh it.", "The isomer shift is against a source in Pt, from the density at the nucleus by a straight line that is fitted to the measured shifts of 12 sites. It misses those by nearly a fifth of their range, so the shift isn't given as a value."]}, "run_times": {"this_property": ["r²SCAN single point with electric field gradients (10 atoms, 2,352 k-points): 1.9 min on 4 vCPUs (Intel Xeon).", "r²SCAN single point with electric field gradients on a coarser k-mesh as a check (10 atoms, 1,024 k-points): 47 s on 4 vCPUs (Intel Xeon).", "r²SCAN single point (10 atoms, 484 k-points): 16 s on 4 vCPUs (AMD EPYC).", "Together these used 12 vCPU-minutes."]}}